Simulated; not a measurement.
{"formula": "Ti2RhSi2", "space_group": "P4/mbm", "property": "plasma frequency and Fermi velocity", "method": {"name": "r²SCAN", "program": "The DFT code and BoltzTraP2 26.3.1", "known_error": "In our tests on 28 metals, its plasma frequencies missed the measured ones by 13% in the median and were mostly too high, most of all in the magnets Fe and FeSn, at 1.7 and 2.6 times the measured."}, "notes": ["BoltzTraP2 interpolated the bands from 150 irreducible k-points. The sums over the Fermi surface are at 300 K, without spin–orbit coupling. The plasma frequency is Drude's, unscreened. All electrons are taken to have one mean free path λ, which isn't calculated. Correlations that make electrons heavier are left out."], "values": {"plasma_frequency_eV": 2.0, "rms_fermi_velocity_1e5_m_per_s": 2.09, "resistivity_times_mean_free_path_1e-16_ohm_m2": 28.7, "lowest_plasma_frequency_eV": 1.3, "highest_plasma_frequency_eV": 2.95, "resistivity_times_mean_free_path_along_best_axis_1e-16_ohm_m2": 14.2, "resistivity_times_mean_free_path_along_worst_axis_1e-16_ohm_m2": 58.8}, "structure": {"cell": {"a": 6.108, "c": 3.892}, "sites": [["Ti", "4g", 0.1637, 0.6637, 0], ["Rh", "2b", 0, 0, 0.5], ["Si", "4h", 0.3621, 0.8621, 0.5]], "relaxed_in": "r²SCAN", "starting_structure": "a calculated one from the Alexandria database"}, "ground_state": {"method": "r²SCAN", "program": "dft", "energy_above_hull_meV_per_atom": 1, "magnetic_order": "none"}, "notes_on_the_results": {"notes": ["The plasma frequency is 1.30 eV in the ab plane and 2.95 along c, with a root mean square of 2.00. On their own k-mesh, these sums have 0.51 states per eV and atom at the Fermi level.", "The resistivity times λ is 58.8 × 10⁻¹⁶ Ω m² in the ab plane and 14.2 along c, with a harmonic mean of 28.7."]}, "run_times": {"this_property": ["r²SCAN single point with band energies (10 atoms, 300 k-points, bands at 64 k-points): 13 s on 4 vCPUs (AMD EPYC).", "r²SCAN single point with band energies, 2 runs (10 atoms, 300 k-points): 6 s (bands at 150 k-points) and 10 s (bands at 320 k-points) on 16 vCPUs (AMD EPYC).", "BoltzTraP2, band interpolation and Boltzmann transport, 2 runs (10 atoms, 5 bands): 4 s (64 irreducible k-points) and 5 s (150 irreducible k-points) on 4 vCPUs (AMD EPYC).", "Together these used 5.7 vCPU-minutes."]}}